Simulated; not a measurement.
{"formula": "TiCoRhSi", "space_group": "F-43m", "property": "optical response and colour of a metal", "method": {"name": "r²SCAN", "program": "dft", "known_error": "In our tests on 21 metals, its reflectance near 633 nm missed the measured one by 4 percentage points in the median, but by 19 to 28 in copper, TiN and AuAl₂, and in an earlier test by 38 in VN."}, "notes": ["The spectrum is that of independent particles, without local fields or spin–orbit coupling. The free electrons' damping isn't calculated, but taken as 0.1 eV. The transitions between bands are smeared by 0.1 eV, and their lifetimes, which would smooth peaks and dips, are left out.", "A reflectance is a flat surface's at normal incidence, and the colour is that of its mirror reflection in daylight. They and ε are means over polarisations. The film is free-standing and has that mean ε, and the sunlight is AM1.5G. The sphere is far smaller than the wavelength, and a value for a range is a mean over photon energy. The dip is the lowest clear local minimum from 390 to 750 nm, and its place is only rough.", "These are the figures of the magnetic order that is given, and can change much with that order. The plasma energy and colour can be far off if the moments are false.", "The remaining notes are on the crystal's structure and ground state.", "r²SCAN puts the magnetic metals Cr, Fe and Co too low in energy beside many of their compounds, so one that has been made can seem unstable, most of all where that element is among its competing phases.", "r²SCAN can give a metal moments that are too large, or that the real one lacks, and can choose the wrong order."], "caution": "Some of these results are doubtful; see the notes after them.", "structure": {"cell": {"a": 5.906}, "sites": [["Ti", "4a", 0, 0, 0], ["Co", "4c", 0.25, 0.25, 0.25], ["Rh", "4d", 0.75, 0.75, 0.75], ["Si", "4b", 0.5, 0.5, 0.5]], "relaxed_in": "r²SCAN", "starting_structure": "a calculated one from the Open Quantum Materials Database"}, "values": {"unscreened_plasma_energy_of_free_electrons_eV": null, "lowest_plasmon_eV": null, "interband_onset_eV": 0.87, "reflectance_percent": {"450 nm": 51, "550 nm": 48, "633 nm": 47, "650 nm": 47}, "permittivity_at_633_nm": {"ε1": 23, "ε2": 14}, "dip_in_reflectance": {"wavelength_nm": 420, "reflectance_percent": 49}, "interband_ε2": {"0.5 eV": 0.01, "0.75 eV": 0.01, "1 eV": 11, "1.25 eV": 22, "1.5 eV": 15, "2 eV": 15, "3 eV": 21, "5 eV": 14}, "colour_CIELAB": {"L*": 76, "a*": -3, "b*": -3, "C*": 4}, "sunlight_absorbed_by_an_opaque_piece_percent": 51, "daylight_through_a_10_nm_film_percent": 20, "absorption_of_a_small_sphere_in_water_um2_per_um3": {"400 to 700 nm": 5.7, "700 to 1350 nm": 2.4}, "mean_interband_ε2_from_800_to_2500_nm": 11}, "ground_state": {"method": "r²SCAN", "program": "dft", "energy_above_hull_meV_per_atom": 40, "magnetic_order": "ferromagnetic"}, "notes_on_the_results": {"notes": ["In this method it is a semimetal, whose few free carriers depend on how the Fermi level is smeared. Their plasma energy comes out about 0.9 eV, which is too rough to count as a value, and the plasmon gets none either.", "Up to 8 eV, the mean ε₂ of the transitions between bands has local peaks of 22 at 1.2 eV, 34 at 2.6 eV and 30 at 3.3 eV. It first reaches 1 at 0.87 eV.", "Between 0.5 and 5 eV, a small sphere of it in water absorbs with its most prominent peak at 1.48 eV, where its cross-section for each volume is 3.8 μm² per μm³ and ε is 17 + 15i. By 5 eV that cross-section has risen further, to 39. The sphere's plasmon needs ε₁ near −3.5 and a small ε₂."]}, "run_times": {"this_property": ["r²SCAN single point with independent-particle optics (4 atoms, 16×16×16 k-mesh, 60 bands, k·p interpolation between the k-points, spin-polarised): 89 s on 4 vCPUs (AMD EPYC)."]}}